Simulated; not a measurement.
{"formula": "Zr6Fe2Au", "space_group": "Immm", "property": "orbital make-up of the electronic states", "method": {"name": "r²SCAN, with Löwdin's projections of the states", "program": "our DFT code", "known_error": "In our tests on 61 crystals, our DFT code and VASP agreed within 0.05 eV on a centre and 1 point on a share nine times in ten, but another choice of orbitals often changes a share by 10 to 60% of itself, and typically moves a centre by 0.1 eV, or by 0.3 for an early metal's d and 0.7 for a metal's p."}, "notes": ["Our DFT code projects the states on free atoms' orbitals, made orthogonal by Löwdin's method, and our own script averages over energy, so counts and shares are approximate.", "A shell's centre is the mean energy of the middle 80% of its filled states, over all its element's atoms, and its marks are the means around their 10% and 90% points. Its count includes its share of the bonds, so a formally empty shell has one too.", "Energies are from the Fermi level, and states are counted down to −12 eV, or −17 for Zr 4d. A shell may have gaps between its marks, so its centre is a mean and needn't be a level. Weight in a distant band can pull a mark far out, and the centre too.", "Densities of states are of both spins, and are converged to about 5%, except beside narrow peaks and in dips. Those at the Fermi level are averaged over about 0.1 eV, so beside a steep edge they take in its tail.", "The rest of the states lies in shells that aren't named, such as most elements' outer s, or in no orbital, as between the atoms. Most metals' empty p shells aren't projected on, so their neighbours' counts and shares take in part of that weight.", "These states are calculated without spin–orbit coupling, which would split Au 5d.", "The remaining notes are on the crystal's structure and ground state.", "r²SCAN puts the magnetic metals Cr, Fe and Co too low in energy beside many of their compounds, so one that has been made can seem unstable, most of all where that element is among its competing phases.", "r²SCAN can give a metal moments that are too large, or that the real one lacks, and can choose the wrong order."], "caution": "The crystal's structure or ground state is in some doubt; see the notes after the results.", "structure": {"cell": {"a": 8.438, "b": 8.669, "c": 9.777}, "sites": [["Zr", "8l", 0, 0.3005, 0.2358], ["Zr", "8m", 0.1928, 0, 0.1706], ["Zr", "8n", 0.2948, 0.3097, 0], ["Fe", "4g", 0, 0.1659, 0], ["Fe", "4i", 0, 0, 0.3763], ["Au", "2b", 0, 0.5, 0.5], ["Au", "2d", 0.5, 0, 0.5]], "relaxed_in": "r²SCAN", "starting_structure": "a calculated one from the Alexandria database"}, "values": {"filled_shells": {"Zr 4d": {"electrons_per_atom": 3.1, "centre_eV": -1.67, "lower_mark_eV": -3.9, "upper_mark_eV": -0.3}, "Fe 3d": {"electrons_per_atom": 6.9, "centre_eV": -2.05, "lower_mark_eV": -3.2, "upper_mark_eV": -0.7}, "Au 5d": {"electrons_per_atom": 9.5, "centre_eV": -5.27, "lower_mark_eV": -5.6, "upper_mark_eV": -4.3}}, "states_at_the_fermi_level_per_eV_per_atom": 0.81, "mean_states_per_eV_per_atom_in_ranges_from_the_fermi_level": {"−1.5 to 0 eV": 1.14, "−0.3 to 0 eV": 1.1, "0 to 0.3 eV": 0.91, "0 to 1.5 eV": 1.15}, "shares_at_the_fermi_level_percent": {"Zr 4d": 64, "Fe 3d": 17, "Au 5d": 1, "the rest": 17}, "states_at_the_fermi_level_per_eV_per_atom_of_its_element": {"Zr 4d": 0.77, "Fe 3d": 0.63, "Au 5d": 0.1}}, "ground_state": {"method": "r²SCAN", "program": "our DFT code", "energy_above_hull_meV_per_atom": 122, "magnetic_order": "antiferromagnetic"}, "notes_on_the_results": {"notes": ["Within 1.5 eV of the Fermi level the density of states, per eV and atom and averaged over about 0.1 eV, is highest (1.43) at +0.70 eV. Within 1.5 eV of the Fermi level it is lowest (0.80) at +0.05 eV.", "The remaining notes are on the crystal's structure and ground state.", "In its magnetic order, a distortion shifts atoms by up to 0.02 Å, which is averaged out in the structure that is given."]}, "run_times": {"this_property": ["Our DFT code, r²SCAN single point with density of states (36 atoms, 75 k-points, 500-point k-mesh for the density of states, spin-polarised): 14 min on 16 vCPUs (Intel Xeon)."]}}